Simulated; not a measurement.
{"formula": "BaMg(CO3)2", "space_group": "R-3c", "property": "infrared spectrum", "method": {"name": "r²SCAN, from the harmonic vibrations at Γ and the Born charges", "program": "dft", "known_error": "In our tests of r²SCAN on 200 measured infrared and Raman lines of 41 crystals, half of the frequencies were within 1.6% and nine in ten within 7%, soft ones worst, but no intensity was compared with a measurement."}, "notes": ["By symmetry, the optical modes are 4A1g + 9Eg, seen in Raman spectra alone; 5A2u + 10Eu, seen in infrared spectra alone; and 5A1u + 5A2g, seen in neither.", "Only a few kinds of bond are examined in naming a mode's motion, so it may also stretch others.", "The lines are at their harmonic, transverse frequencies. Stability away from Γ wasn't calculated. Intensities are areas, averaged over directions and for a mole of the formula as it's written. A relative one has the largest as 100, and is null where symmetry forbids the line. Brackets give the direction of the field that is absorbed. Only the main shares of the kinetic energy are given.", "The remaining notes are on the crystal's structure and ground state.", "The gap in r²SCAN is typically 20 to 30% too narrow, by our tests."], "structure": {"cell": {"a": 5.025, "c": 33.489}, "sites": [["Ba", "6a", 0, 0, 0.25], ["Mg", "6b", 0, 0, 0], ["C", "12c", 0, 0, 0.1306], ["O", "36f", 0.0418, 0.4821, 0.2962]], "relaxed_in": "r²SCAN", "starting_structure": "a calculated one from the Materials Project"}, "values": {"infrared_active_lines": 15, "strongest_line_cm-1": 1447, "its_intensity_km_per_mol": 5029, "total_intensity_km_per_mol": 7009, "highest_polar_longitudinal_frequency_cm-1": 1575, "lines": [{"frequency_cm-1": 35, "symmetry": "Eg", "relative_intensity": null, "raman_active": true, "kinetic_energy": "O 50%, Ba 43%"}, {"frequency_cm-1": 45, "symmetry": "A2g", "relative_intensity": null, "raman_active": false, "kinetic_energy": "O 70%, Ba 30%", "motion": "turns CO₃ groups"}, {"frequency_cm-1": 56, "symmetry": "A2u (∥ c)", "relative_intensity": 1, "raman_active": false, "kinetic_energy": "O 66%, Ba 29%"}, {"frequency_cm-1": 78, "symmetry": "Eu (⊥ c)", "relative_intensity": 0, "raman_active": false, "kinetic_energy": "O 68%, Mg 16%, C 16%", "motion": "shifts CO₃ groups"}, {"frequency_cm-1": 95, "symmetry": "A1g", "relative_intensity": null, "raman_active": true, "kinetic_energy": "O 98%", "motion": "turns CO₃ groups"}, {"frequency_cm-1": 107, "symmetry": "Eg", "relative_intensity": null, "raman_active": true, "kinetic_energy": "Ba 54%, O 42%"}, {"frequency_cm-1": 116, "symmetry": "A1u", "relative_intensity": null, "raman_active": false, "kinetic_energy": "O 83%"}, {"frequency_cm-1": 121, "symmetry": "Eg", "relative_intensity": null, "raman_active": true, "kinetic_energy": "O 86%", "motion": "shifts CO₃ groups"}, {"frequency_cm-1": 122, "symmetry": "Eu (⊥ c)", "relative_intensity": 4, "raman_active": false, "kinetic_energy": "Ba 50%, O 35%"}, {"frequency_cm-1": 123, "symmetry": "A2g", "relative_intensity": null, "raman_active": false, "kinetic_energy": "Ba 61%, O 35%"}, {"frequency_cm-1": 186, "symmetry": "A1u", "relative_intensity": null, "raman_active": false, "kinetic_energy": "O 77%, Mg 16%"}, {"frequency_cm-1": 196, "symmetry": "A2u (∥ c)", "relative_intensity": 1, "raman_active": false, "kinetic_energy": "O 71%, Ba 22%", "motion": "turns CO₃ groups"}, {"frequency_cm-1": 205, "symmetry": "Eu (⊥ c)", "relative_intensity": 3, "raman_active": false, "kinetic_energy": "O 87%", "motion": "turns CO₃ groups"}, {"frequency_cm-1": 244, "symmetry": "Eg", "relative_intensity": null, "raman_active": true, "kinetic_energy": "O 91%"}, {"frequency_cm-1": 247, "symmetry": "Eu (⊥ c)", "relative_intensity": 0, "raman_active": false, "kinetic_energy": "O 79%, Mg 19%", "motion": "turns CO₃ groups"}, {"frequency_cm-1": 273, "symmetry": "Eg", "relative_intensity": null, "raman_active": true, "kinetic_energy": "O 94%", "motion": "turns CO₃ groups"}, {"frequency_cm-1": 300, "symmetry": "A1g", "relative_intensity": null, "raman_active": true, "kinetic_energy": "O 79%, C 21%", "motion": "shifts CO₃ groups"}, {"frequency_cm-1": 301, "symmetry": "A2g", "relative_intensity": null, "raman_active": false, "kinetic_energy": "O 72%, C 19%", "motion": "shifts CO₃ groups"}, {"frequency_cm-1": 344, "symmetry": "Eu (⊥ c)", "relative_intensity": 17, "raman_active": false, "kinetic_energy": "Mg 71%, O 28%", "motion": "stretches Mg–O"}, {"frequency_cm-1": 351, "symmetry": "Eu (⊥ c)", "relative_intensity": 2, "raman_active": false, "kinetic_energy": "Mg 63%, O 36%", "motion": "stretches Mg–O"}, {"frequency_cm-1": 363, "symmetry": "A2u (∥ c)", "relative_intensity": 6, "raman_active": false, "kinetic_energy": "Mg 87%", "motion": "stretches Mg–O"}, {"frequency_cm-1": 430, "symmetry": "A1u", "relative_intensity": null, "raman_active": false, "kinetic_energy": "Mg 74%, O 16%", "motion": "stretches Mg–O"}, {"frequency_cm-1": 700, "symmetry": "Eg", "relative_intensity": null, "raman_active": true, "kinetic_energy": "O 91%", "motion": "bends CO₃ groups"}, {"frequency_cm-1": 700, "symmetry": "Eu (⊥ c)", "relative_intensity": 0, "raman_active": false, "kinetic_energy": "O 89%", "motion": "bends CO₃ groups"}, {"frequency_cm-1": 701, "symmetry": "Eg", "relative_intensity": null, "raman_active": true, "kinetic_energy": "O 92%", "motion": "bends CO₃ groups"}, {"frequency_cm-1": 702, "symmetry": "Eu (⊥ c)", "relative_intensity": 0, "raman_active": false, "kinetic_energy": "O 90%", "motion": "bends CO₃ groups"}, {"frequency_cm-1": 867, "symmetry": "A2u (∥ c)", "relative_intensity": 3, "raman_active": false, "kinetic_energy": "C 79%, O 20%", "motion": "bends CO₃ groups"}, {"frequency_cm-1": 874, "symmetry": "A1g", "relative_intensity": null, "raman_active": true, "kinetic_energy": "C 77%, O 23%", "motion": "bends CO₃ groups"}, {"frequency_cm-1": 878, "symmetry": "A2g", "relative_intensity": null, "raman_active": false, "kinetic_energy": "C 77%, O 23%", "motion": "bends CO₃ groups"}, {"frequency_cm-1": 878, "symmetry": "A1u", "relative_intensity": null, "raman_active": false, "kinetic_energy": "C 75%, O 24%", "motion": "bends CO₃ groups"}, {"frequency_cm-1": 1125, "symmetry": "A2u (∥ c)", "relative_intensity": 0, "raman_active": false, "kinetic_energy": "O 100%", "motion": "stretches C–O symmetrically"}, {"frequency_cm-1": 1126, "symmetry": "A1g", "relative_intensity": null, "raman_active": true, "kinetic_energy": "O 100%", "motion": "stretches C–O symmetrically"}, {"frequency_cm-1": 1126, "symmetry": "A1u", "relative_intensity": null, "raman_active": false, "kinetic_energy": "O 99%", "motion": "stretches C–O symmetrically"}, {"frequency_cm-1": 1126, "symmetry": "A2g", "relative_intensity": null, "raman_active": false, "kinetic_energy": "O 100%", "motion": "stretches C–O symmetrically"}, {"frequency_cm-1": 1430, "symmetry": "Eg", "relative_intensity": null, "raman_active": true, "kinetic_energy": "C 73%, O 27%", "motion": "stretches C–O antisymmetrically"}, {"frequency_cm-1": 1447, "symmetry": "Eu (⊥ c)", "relative_intensity": 100, "raman_active": false, "kinetic_energy": "C 73%, O 27%", "motion": "stretches C–O antisymmetrically"}, {"frequency_cm-1": 1453, "symmetry": "Eg", "relative_intensity": null, "raman_active": true, "kinetic_energy": "C 73%, O 27%", "motion": "stretches C–O antisymmetrically"}, {"frequency_cm-1": 1472, "symmetry": "Eu (⊥ c)", "relative_intensity": 2, "raman_active": false, "kinetic_energy": "C 73%, O 27%", "motion": "stretches C–O antisymmetrically"}]}, "ground_state": {"method": "r²SCAN", "program": "dft", "energy_above_hull_meV_per_atom": 1, "magnetic_order": "none"}, "notes_on_the_results": {"notes": ["The Born charges, as means over directions and each element's atoms, are 2.64 for Ba, 2.37 for Mg, 2.14 for C and −1.55 for O. A line's dipole needn't follow from the mean Born charges, since their principal values run from 0.30 to 3.06 for C and from −2.47 to −0.86 for O.", "The remaining notes are on the crystal's structure and ground state.", "The crystal's relaxation began in space group C2/c with 20 atoms in the primitive cell, and ended within 0.03 Å of the higher symmetry of space group R-3c."]}, "run_times": {"this_property": ["r²SCAN DFPT Γ-point phonons, permittivity and Born charges with their ground state (20 atoms, 36 k-points, further k-points of its own for the field's response): 33 s on 16 vCPUs (AMD EPYC)."]}}